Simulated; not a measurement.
{"material": "GaN with Zn on 8.33% of the cation sites and Nb on 4.17% of the cation sites, stress-free", "series": ["GaN with 4 X on cation sites and 2 Nb on cation sites, in a cell of 48 formula units, stress-free: the element X changes", "GaN with 2n Zn on cation sites and n Nb on cation sites, in a cell of 48 formula units, stress-free: the number n changes", "GaN with 4 Zn on cation sites and 2 X on cation sites, in a cell of 48 formula units, stress-free: the element X changes"], "method": "Plane-wave PAW DFT in our DFT code, with static nuclei, in a neutral periodic cell of 48 formula units, Ga42Zn4Nb2N48. Structures were searched with the learned potential PET-MAD, which also proposed the steps, and relaxed on r²SCAN+rVV10's forces at the k-point (¼, ¼, ¼). Values in r²SCAN, PBEsol and LDA are each relaxed again in that functional, on its own lattice, and HSE06's are single points on the r²SCAN+rVV10 structures. Energies, gaps and charges are taken on four k-points that include Γ, after a search for lower electronic states, which also tries spin in the main method, and in the others if the gap is narrow. A gap is between the last filled and the first empty level there, a defect's included. The smooth cutoff is centred at 570 eV, or 510 eV in HSE06. The cell's size and c/a are free, and it keeps its hexagonal shape. The cations are in one fixed quasi-random arrangement. Coordinations are Hoppe's effective ones, with their weighted bond lengths. The dopants' and vacancies' sites aren't searched again in the reversed state, so it can differ in energy. Uniform reversal is a climbing elastic band on which the columns of atoms along c are held in step. The atoms are otherwise free. A barrier is its top over the starting state. That top wasn't tested for a second unstable direction, so a lower way may lie beside it. The polarisation is half the charge that a reversal moves along c, by Berry phases. Those phases, and the images' and the reversed state's energies, are at (¼, ¼, ¼). The steepest slope is the field along c at which the band's own path would run downhill throughout. Nothing is relaxed in a field, so it only estimates the intrinsic coercive field. Real films switch by nuclei and moving walls, at lower fields. The free path holds no atoms, and its barrier depends on the cell's size. It was searched with PET-MAD, on which its way between the saddles rests. The other methods have only the saddle that is highest in the main one.", "known_errors": ["The checks against measurements give mean differences, for r²SCAN+rVV10 unless another method is named. Our marks were set beforehand. A value's is in brackets, and changes between compositions or stresses have to be within 50% of their size, with 80% going the right way.", "The polarisation, against the remanent one of AlScN, AlBN, AlYN, AlGdN, GaScN and ZnMgO films: 7% off on 15 values (mark 10%); the changes are 37% off; 6 of 6 go the right way. This met our marks.", "The steepest slope of a uniform reversal's energy against its polarisation, in stress-free cells, against alloy films' coercive fields: 4.0 times as large on 9 values (mark 50%). This missed our marks. In clamped AlScN it's 6 times. Films switch by nuclei and moving walls.", "That slope's relative changes, against those of coercive fields: the changes are 39% off; 12 of 14 go the right way. This met our marks.", "Barriers have no measured values. Other dopants weren't checked, nor the effects of vacancies.", "VASP's r²SCAN+rVV10 differs by 1% on 6 barriers (of 228 meV per formula unit on average).", "In undoped crystals, on 24 barriers (of 409 meV per formula unit on average), the differences from the RPA are 3% for r²SCAN+rVV10, 4% for r²SCAN, 8% for PBEsol, 4% for LDA and 2% for HSE06.", "The free path is searched twice, the second time harder, and the lower sound one is kept. ", "Our DFT code warns that the Berry phases' mesh is coarse, but 2×2×4 k-points changed 7 polarisations by 0.2% at most.", "Another quasi-random arrangement of the dopants changed 12 uniform barriers by 4% on average, and 19 meV per formula unit at most."], "starting_state": {"r²SCAN+rVV10": {"a_A": 3.195, "c_A": 5.191, "c_over_a": 1.625, "mean_u": 0.3771, "least_and_most_buckling_of_a_column_A": [0.58, 0.66], "volume_per_cation_site_A3": 22.95, "by_element": {"Ga": {"coordination": 4.0, "bond_A": 1.945, "bader_charge_e": 1.67}, "Zn": {"coordination": 4.0, "bond_A": 2.019, "bader_charge_e": 1.12}, "Nb": {"coordination": 3.9, "bond_A": 1.946, "bader_charge_e": 2.37}, "N": {"coordination": 4.0, "bond_A": 1.951, "bader_charge_e": -1.65}}}, "gap_eV": {"r²SCAN+rVV10": 2.11, "HSE06": 3.01}}, "uniform_reversal": {"by the layered hexagonal structure": {"motion": "Each buckled layer flattens, and buckles the other way.", "barrier_meV_per_formula_unit": {"r²SCAN+rVV10": 413.1, "r²SCAN": 418.8, "PBEsol": 391.8, "LDA": 407.2, "HSE06": 413.3}, "polarisation_uC_per_cm2": {"r²SCAN+rVV10": 132.1, "r²SCAN": 131.5, "PBEsol": 131.8, "LDA": 134.6}, "steepest_slope_as_a_field_there_and_back_MV_per_cm": {"r²SCAN+rVV10": [33.5, 34.4], "r²SCAN": [32.5, 33.3], "PBEsol": [31.7, 32.6], "LDA": [33.4, 34.3]}, "reversed_state's_energy_meV_per_formula_unit": {"r²SCAN+rVV10": 2.6, "r²SCAN": 2.6, "PBEsol": 2.4, "LDA": 2.5}, "r²SCAN+rVV10": {"anions'_mean_travel_against_the_cations_A": 1.277, "effective_charge_of_an_anion_over_that_travel_e": -2.96, "images": {"charge_switched_uC_per_cm2": [0.0, 6.8, 18.5, 37.4, 64.2, 96.6, 133.0, 168.2, 200.4, 227.0, 245.9, 257.4, 264.2], "energy_meV_per_formula_unit": [0.0, 20.7, 76.4, 162.6, 272.9, 372.1, 413.5, 374.5, 277.3, 167.4, 80.8, 24.1, 2.6], "largest_force_left_eV_per_A": 0.06}}, "top": {"r²SCAN+rVV10": {"a_A": 3.315, "c_A": 4.73, "c_over_a": 1.427, "mean_u": 0.5009, "least_and_most_buckling_of_a_column_A": [-0.01, 0.0], "volume_per_cation_site_A3": 22.51, "by_element": {"Ga": {"coordination": 3.5, "bond_A": 1.938, "bader_charge_e": 1.7}, "Zn": {"coordination": 3.3, "bond_A": 1.991, "bader_charge_e": 1.15}, "Nb": {"coordination": 3.9, "bond_A": 1.972, "bader_charge_e": 2.39}, "N": {"coordination": 3.5, "bond_A": 1.944, "bader_charge_e": -1.68}}}, "gap_eV": {"r²SCAN+rVV10": 1.81, "HSE06": 2.62}}}}, "lowest_free_path_found": {"search": "PET-MAD relaxed 10 paths, towards 1 reversed state. The one that was kept, by its r²SCAN+rVV10 top, began as the route by the layered hexagonal structure, taken by single columns. It has 20 high summits in PET-MAD, of which r²SCAN+rVV10 refined 1.", "barrier_meV_per_formula_unit": {"r²SCAN+rVV10": 114.1, "r²SCAN": 108.0, "PBEsol": 106.5, "LDA": 114.0, "HSE06": 104.0}, "r²SCAN+rVV10": {"barrier_eV_per_cell": 5.48, "barrier_over_the_lowest_uniform_one": 0.28, "columns_at_the_top": {"under a fifth of the way": 13, "on their way": 1, "over four fifths of the way": 10}}, "top": {"r²SCAN+rVV10": {"a_A": 3.21, "c_A": 5.266, "c_over_a": 1.64, "mean_u": 0.4835, "least_and_most_buckling_of_a_column_A": [-0.71, 0.7], "volume_per_cation_site_A3": 23.5, "by_element": {"Ga": {"coordination": 3.9, "bond_A": 1.941, "bader_charge_e": 1.67}, "Zn": {"coordination": 3.9, "bond_A": 2.016, "bader_charge_e": 1.12}, "Nb": {"coordination": 3.9, "bond_A": 1.946, "bader_charge_e": 2.36}, "N": {"coordination": 3.9, "bond_A": 1.947, "bader_charge_e": -1.65}}}, "gap_eV": {"r²SCAN+rVV10": 2.09, "HSE06": 2.96}}}, "changes": {"from": "GaN, stress-free", "the barrier to uniform reversal by the layered hexagonal structure, in meV per formula unit": {"r²SCAN+rVV10": -77.1, "r²SCAN": -76.6, "PBEsol": -76.3, "LDA": -79.8, "HSE06": -76.4, "methods_agree_on_the_sign": "yes"}, "the barrier on the lowest free path found, in meV per formula unit": {"r²SCAN+rVV10": -12.1, "r²SCAN": -12.0, "PBEsol": -12.0, "LDA": -12.6, "HSE06": -12.4, "methods_agree_on_the_sign": "yes"}, "the polarisation that reverses by the layered hexagonal structure, in μC/cm²": {"r²SCAN+rVV10": -2.1, "r²SCAN": -2.0, "PBEsol": -1.9, "LDA": -2.0, "methods_agree_on_the_sign": "yes"}}, "r²SCAN+rVV10_structure_at_the_top_by_the_layered_hexagonal_structure": {"cell_A": [[9.946, 0.0, 0.0], [0.0, 11.485, 0.0], [0.0, 0.0, 9.459]], "fractional_positions": {"Ga": "0.0020 0.0010 0.9701; 0.1683 0.2504 0.9679; 0.0010 0.1669 0.2180; 0.1665 0.4154 0.2274; 0.9986 0.0013 0.4685; 0.1651 0.2495 0.4701; 0.9978 0.1678 0.7202; 0.1615 0.4135 0.7108; 0.9999 0.4972 0.9754; 0.1666 0.7529 0.9812; 0.0042 0.6644 0.2172; 0.1690 0.9208 0.2266; 0.9965 0.4982 0.4630; 0.1630 0.7519 0.4582; 0.9989 0.6626 0.7219; 0.1657 0.9199 0.7122; 0.3328 0.0015 0.9671; 0.4983 0.2504 0.9620; 0.3337 0.1671 0.2259; 0.5001 0.4122 0.2238; 0.5016 0.2506 0.4750; 0.3329 0.1650 0.7117; 0.3328 0.4976 0.9798; 0.4993 0.7538 0.9678; 0.3308 0.6638 0.2257; 0.4966 0.9213 0.2269; 0.5025 0.7527 0.4714; 0.5008 0.9224 0.7115; 0.6657 0.0003 0.9715; 0.8324 0.2502 0.9778; 0.6646 0.1655 0.2174; 0.6691 0.0009 0.4668; 0.8324 0.2503 0.4602; 0.6681 0.1671 0.7203; 0.8365 0.4140 0.7207; 0.6641 0.4966 0.9477; 0.8363 0.7520 0.9595; 0.8356 0.9190 0.2177; 0.6668 0.4966 0.4897; 0.8364 0.7516 0.4795; 0.6711 0.6681 0.7200; 0.8339 0.9208 0.7208", "Zn": "0.3327 0.0018 0.4706; 0.4958 0.4141 0.7120; 0.3342 0.4959 0.4566; 0.8342 0.4144 0.2177", "Nb": "0.3302 0.6644 0.7131; 0.6682 0.6643 0.2182", "N": "0.0021 0.9995 0.2189; 0.1672 0.2502 0.2206; 0.9984 0.1661 0.4670; 0.1608 0.4157 0.4727; 0.9990 0.0011 0.7205; 0.1651 0.2480 0.7182; 0.0005 0.1671 0.9719; 0.1666 0.4163 0.9660; 0.0042 0.5015 0.2171; 0.1695 0.7514 0.2213; 0.9992 0.6660 0.4694; 0.1612 0.9149 0.4738; 0.0001 0.5006 0.7223; 0.1627 0.7495 0.7193; 0.0011 0.6673 0.9704; 0.1653 0.9155 0.9658; 0.3324 0.0011 0.2053; 0.4996 0.2466 0.2177; 0.3333 0.1717 0.4714; 0.5070 0.4158 0.4518; 0.3331 0.9978 0.7332; 0.5003 0.2455 0.7199; 0.3326 0.1680 0.9672; 0.5010 0.4174 0.9845; 0.3322 0.5015 0.2105; 0.4947 0.7498 0.2214; 0.3335 0.6728 0.4828; 0.5052 0.9155 0.4690; 0.3254 0.5018 0.7284; 0.5057 0.7509 0.7184; 0.3339 0.6689 0.9576; 0.5012 0.9160 0.9703; 0.6665 0.9972 0.2189; 0.8324 0.2446 0.2182; 0.6674 0.1655 0.4688; 0.8322 0.4162 0.4829; 0.6683 0.9999 0.7202; 0.8330 0.2483 0.7206; 0.6660 0.1660 0.9698; 0.8316 0.4171 0.9565; 0.6650 0.5036 0.2177; 0.8386 0.7492 0.2186; 0.6688 0.6664 0.4591; 0.8339 0.9155 0.4660; 0.6683 0.5051 0.7200; 0.8346 0.7520 0.7211; 0.6667 0.6678 0.9796; 0.8339 0.9167 0.9733"}}, "run_times": ["one route's r²SCAN+rVV10 relaxations and elastic bands in our DFT code, with starts and steps from PET-MAD (96 atoms): 1,420 s on 8 vCPUs (Intel Xeon).", "a search for paths with PET-MAD, and its r²SCAN+rVV10 saddles in our DFT code, 2 runs (96 atoms): 3,812 to 8,984 s each on 16 vCPUs (Intel Xeon).", "r²SCAN+rVV10 single points in our DFT code, with a search for lower electronic states and Bader charges (96 atoms): 1,913 s on 8 vCPUs (Intel Xeon).", "the phases, bands and saddle relaxed again in r²SCAN, in our DFT code, with steps from PET-MAD (96 atoms): 1,093 s on 8 vCPUs (Intel Xeon).", "r²SCAN single points in our DFT code, with a search for lower electronic states (96 atoms): 483 s on 8 vCPUs (Intel Xeon).", "the phases, bands and saddle relaxed again in PBEsol, in our DFT code, with steps from PET-MAD (96 atoms): 1,024 s on 8 vCPUs (Intel Xeon).", "PBEsol single points in our DFT code, with a search for lower electronic states (96 atoms): 255 s on 8 vCPUs (Intel Xeon).", "the phases, bands and saddle relaxed again in LDA, in our DFT code, with steps from PET-MAD (96 atoms): 2,071 s on 8 vCPUs (Intel Xeon).", "LDA single points in our DFT code, with a search for lower electronic states (96 atoms): 322 s on 8 vCPUs (Intel Xeon).", "HSE06 single points in our DFT code, with a search for lower electronic states (96 atoms): 2,904 s on 16 vCPUs (Intel Xeon).", "r²SCAN+rVV10 single points in our DFT code, with a search for lower electronic states and Berry phases (96 atoms): 666 s on 8 vCPUs (Intel Xeon).", "r²SCAN single points in our DFT code, with a search for lower electronic states and Berry phases (96 atoms): 585 s on 8 vCPUs (Intel Xeon).", "PBEsol single points in our DFT code, with a search for lower electronic states and Berry phases (96 atoms): 193 s on 8 vCPUs (Intel Xeon).", "LDA single points in our DFT code, with a search for lower electronic states and Berry phases (96 atoms): 204 s on 8 vCPUs (Intel Xeon)."]}